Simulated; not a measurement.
{"formula": "GeSi", "crystal": "ordered SiGe", "space_group": "F-43m", "property": "how much a point defect lowers the lattice thermal conductivity", "of": {"defect": "Y on Si's site", "site": "4c (0.25, 0.25, 0.25)", "charge": -1, "unpaired_electrons": 0, "masses_amu": {"Y": 88.9, "Si": 28.1}, "1e20_per_cm3_as_percent_of_the_atoms": 0.21}, "method": {"programs": "VASP 6.6.1, with our own scripts for the relaxations and force constants", "steps": ["The defect's spin and starting structure were taken from a separate search of ours in VASP, among several structures. By that search's energies in r²SCAN, set against HSE06's band edges, this is its stable charge for Fermi levels from 0.44 to 1.09 eV above the valence-band top, in a gap of 1.09 eV.", "The aim was to relax it in r²SCAN in supercells of 64 and 216 sites, and in HSE06 and PBEsol in 64, in a uniform background charge, and to take its force constants from moving the nearby atoms by ±0.02 Å, for its scattering of phonons. The runs have a cutoff of 420 eV and one k-point, away from Γ, but for r²SCAN's relaxation in the small supercell, which has 4 symmetric ones."], "sites_in_the_supercells": {"small": 64, "large": 216}}, "no_result": "Its force constants in r²SCAN, in the small supercell, leave one distortion unstable, but relaxing along that gained under 1 meV. So either its well is too flat for these force constants to resolve, or the single k-point has softened it, and no harmonic scattering rates can be given.", "structure": {"host": {"cell_in_Å": {"r²SCAN": {"a": 5.553}, "HSE06": {"a": 5.546}, "PBEsol": {"a": 5.56}}, "sites_in_r²SCAN": [["Ge", "4a", 0.0, 0.0, 0.0], ["Si", "4c", 0.25, 0.25, 0.25]], "starting_structure": "a calculated one from the Materials Project"}}, "notes": ["VASP prints its BRMIX warning once in a charged cell's first, rough run, since that starts from neutral atoms' density. That one is harmless."], "run_times": ["r²SCAN relaxation in VASP, 2 runs (64 atoms): 314 to 871 s each on 32 vCPUs (AMD EPYC).", "r²SCAN relaxation in VASP, 2 runs (64 atoms): 47 to 49 s each on 16 vCPUs (AMD EPYC).", "r²SCAN force constants in VASP, 2 runs (64 atoms): 917 to 1,833 s each on 16 vCPUs (AMD EPYC).", "the change in the force constants, and the supercell's stability, 2 runs: 1 to 2 s each on 4 vCPUs (AMD EPYC, Intel Xeon)."]}